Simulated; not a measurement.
{"formula": "Ca2Ni3AlSi4", "space_group": "P-4m2", "property": "electric field gradients and quadrupole couplings", "method": {"name": "r²SCAN", "program": "our DFT code", "known_error": "In our tests on 74 crystals, 83 quadrupole couplings of various elements lay typically 10% from the measured ones, and within 25% four times in five, though small ones can be far off."}, "notes": ["The gradients are for atoms at rest. Vzz is the tensor's principal value of largest size. A coupling is the size of eQVzz/h, for the isotope's tabulated quadrupole moment Q (Stone, IAEA, INDC(NDS)-0833, 2021). A site's number counts its element's sites in the structure's order."], "caution": "Some of these results are doubtful; see the notes after them.", "structure": {"cell": {"a": 3.949, "c": 9.992}, "sites": [["Ca", "2g", 0, 0.5, 0.2593], ["Ni", "1a", 0, 0, 0], ["Ni", "2g", 0, 0.5, 0.6203], ["Al", "1b", 0.5, 0.5, 0], ["Si", "1c", 0.5, 0.5, 0.5], ["Si", "1d", 0, 0, 0.5], ["Si", "2g", 0, 0.5, 0.852]], "relaxed_in": "r²SCAN", "starting_structure": "a calculated one from the Alexandria database"}, "values": {"sites": {"Ca": {"Vzz_1e21_V_per_m2": 1.59, "asymmetry": 0.24, "isotope": "43Ca", "quadrupole_coupling_size_MHz": 1.57, "highest_NQR_line_MHz": 0.334}, "Ni1": {"Vzz_1e21_V_per_m2": -0.42, "asymmetry": 0.0, "isotope": "61Ni", "quadrupole_coupling_size_MHz": 1.64, "highest_NQR_line_MHz": 0.821}, "Ni2": {"Vzz_1e21_V_per_m2": -1.09, "asymmetry": 0.17, "isotope": "61Ni", "quadrupole_coupling_size_MHz": 4.26, "highest_NQR_line_MHz": 2.14}, "Al": {"Vzz_1e21_V_per_m2": -0.91, "asymmetry": 0.0, "Vzz_axis": "along c", "isotope": "27Al", "quadrupole_coupling_size_MHz": 3.22, "highest_NQR_line_MHz": 0.965}, "Si1": {"Vzz_1e21_V_per_m2": -3.02, "asymmetry": 0.0}, "Si2": {"Vzz_1e21_V_per_m2": -2.71, "asymmetry": 0.0}, "Si3": {"Vzz_1e21_V_per_m2": 0.63, "asymmetry": 0.53}}}, "ground_state": {"method": "r²SCAN", "program": "our DFT code", "energy_above_hull_meV_per_atom": 26, "magnetic_order": "none"}, "notes_on_the_results": {"notes": ["By Löwdin's projections, Al's p orbital along the axis of Vzz holds 0.78 electrons, and the two across it 0.77 each on average. These counts move charge from anions to cations, so they compare only between sites with like neighbours, and to about 0.03 electron. In our tests an imbalance of under 0.2 electron followed the gradient poorly.", "The gradient at Ni1 and Ni2 is less sure than the known error says. In our repeats of gradients over 0.3 × 10²¹ V/m² that passed our other checks, our DFT code's and VASP's sizes differed by over a quarter at 17 of 48 sites of Ni and 12 of 44 of Ir, against 4% of all others.", "At Ca, Ni1, Ni2, Si1, Si2 and Si3, a coarser mesh of k-points may change the gradient by up to a quarter, or by 0.04 × 10²¹ V/m² where it is small."]}, "run_times": {"this_property": ["Our DFT code, r²SCAN single point with electric field gradients, 2 runs (10 atoms): 11 s (1,280 k-points) and 22 s (2,560 k-points) on 16 vCPUs (AMD EPYC).", "Our DFT code, r²SCAN single point (10 atoms, 588 k-points): 29 s on 4 vCPUs (AMD EPYC).", "Together these used 11 vCPU-minutes."]}}